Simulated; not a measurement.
{"material": "SrBi3", "space_group": "Pm-3m (221)", "method": "Plane-wave PAW DFT in our DFT code, on a perfect, fully ordered crystal, which may really be disordered, or stable only at another pressure or temperature. The main method, r²SCAN, relaxed it at 0 K within its space group, and searched its primitive cell for a lower electronic or magnetic state. Its Fermi surface is in r²SCAN, PBEsol, LAK (the meta-GGA of Lebeda, Aschebrock and Kümmel), HSE06 and r²SCAN with spin–orbit coupling, all from that structure and any moments, with no further search. Spin–orbit coupling is left out unless it's named. The interpolated bands were cut into sheets at a row of energies, for a thermal mean at 295 K, and Chambers's formula was summed over the electrons' semiclassical orbits on them, without magnetic breakdown. Except in any section on phonons, the scattering isn't calculated. Every state is assumed to have either the same mean free path λ or the same relaxation time, whose size then cancels from the weak-field Hall coefficient.", "definitions": "The Hall tensor R is that of E = (R B) × J, and is negative for electrons. Its mean is a third of its trace. The Hall density is 1/|eR|, from that mean, and counts the carriers only for a single round pocket. ρλ is the resistivity times an equal path, and its mean is that of the mean conductivity. The Hall mobility is the size of the mean R over the mean resistivity, so in an anisotropic metal it mixes directions. It's left out where the anisotropy is extreme, or puts it above the mobility for every choice of axes. The ballistic conductance is per area of the named plane. x lies along a, y in the plane of a and b, and z at right angles to both.", "tests": "Our tests, as shares of a Hall tensor's largest component (or of 0.5e-10 m³/C, if that is more), for assumed scattering: in the main method, finer meshes and sheets moved about 4,000 metals' tensors at 0 K by a median 0.3%, about one in 100 by over 10%, and the worst by 56%. Our own sum over the triangles stands in for the orbits where the usual sheets failed, where ρλ differs over tenfold between directions, or where the tensors at 0 and 295 K lie very far apart. In PBEsol, VASP with BoltzTraP2 repeated 131 cells of up to 8 atoms within a median 2.5% for equal paths and 5% for equal times, though a tenth were over about 20% off, and the worst 73%. The finer settings moved the mean transverse magnetoresistance at 100 T nm by a median 0.3% of itself and up to 20%, where it's over 0.001%. HSE06's k-mesh is twice as coarse as the others', and neither it nor the phonons' meshes were tested.", "lab_check": "Our Hall coefficients missed their lab check, which was fixed beforehand for equal paths. In 15 nonmagnetic compounds at room temperature, two of them silicides and none an aluminide, the main method's differed from the measured ones by a median 59%, with one sign wrong, and 5 of 14 elements' signs were wrong too. For equal times the compounds' differed by 57%, with no sign wrong. With the phonons' own scattering they differed by 39%, with no sign wrong, in the 14 that gave a value. Most of the measurements are of films or were read off figures, and three doubtful ones were left out. Other studies of three of our worst misses, which we looked for only afterwards, differ from those used by up to tenfold and lie nearer to ours, so these figures may overstate our errors up to twofold.", "series": ["The Bi–Sr system: Hall coefficients"], "doubts": ["Dispersion may matter to its structure, and was left out, so any weakly bound layers or chains may lie too far apart.", "Some of these results are doubtful; see the notes after them."], "with_the_phonons'_scattering": {"method": "The linearised Boltzmann equation was solved at 295 K, at each functional's own 0 K lattice and without spin–orbit coupling, with harmonic phonons and their couplings from density-functional perturbation theory. It leaves out thermal expansion, anharmonicity, defects and all other scattering. The mean free path is ρλ over the resistivity, averaged over three axes.", "by_method": {"r²SCAN": {"Hall_coefficient_1e-10_m3_C": 2.24, "resistivity_uohm_cm": 39.7, "mean_free_path_nm": 3.27, "Hall_mobility_cm2_V_s": 5.6, "cell_lengths_A": [5.053, 5.053, 5.053]}, "PBEsol": {"Hall_coefficient_1e-10_m3_C": 2.09, "resistivity_uohm_cm": 21.4, "mean_free_path_nm": 5.92, "Hall_mobility_cm2_V_s": 9.8, "cell_lengths_A": [4.986, 4.986, 4.986]}, "RPBE": {"Hall_coefficient_1e-10_m3_C": 2.54, "resistivity_uohm_cm": 35.6, "mean_free_path_nm": 3.84, "Hall_mobility_cm2_V_s": 7.1, "cell_lengths_A": [5.139, 5.139, 5.139]}}, "the_resistivity's_lab_check": "This method missed its lab check. At room temperature the main method differed from the measured phonon-limited resistivities of 10 compounds by a factor of 1.6 on average (7 too low). Studies of one compound can differ by 70%. It differed from 16 less certain values, most of which include defects' resistance, by a factor of 1.9 on average (15 too low)."}, "Hall_coefficient_at_295_K_for_assumed_scattering_1e-10_m3_C": {"r²SCAN": {"equal_mean_free_paths": 1.24, "equal_relaxation_times": 1.03}, "PBEsol": {"equal_mean_free_paths": 1.46, "equal_relaxation_times": 1.22}, "LAK": {"equal_mean_free_paths": 1.27, "equal_relaxation_times": 1.04}, "HSE06": {"equal_mean_free_paths": 1.33, "equal_relaxation_times": 1.12}, "r²SCAN with spin–orbit coupling": {"equal_mean_free_paths": 2.97, "equal_relaxation_times": 2.84}}, "its_mean_for_equal_paths": {"sign": "All 5 methods with a value have it positive, though they share that assumption.", "range_across_methods_1e-10_m3_C": 1.73, "as_percent_of_their_mean_size": 100.0}, "from_that_mean": {"r²SCAN": {"sign": "as of holes", "Hall_density_1e22_per_cm3": 5.02, "Hall_density_per_atom": 1.62, "Hall_mobility_for_each_nm_of_path_cm2_V_s": 0.956}, "PBEsol": {"sign": "as of holes", "Hall_density_1e22_per_cm3": 4.28, "Hall_density_per_atom": 1.38, "Hall_mobility_for_each_nm_of_path_cm2_V_s": 1.11}, "LAK": {"sign": "as of holes", "Hall_density_1e22_per_cm3": 4.9, "Hall_density_per_atom": 1.58, "Hall_mobility_for_each_nm_of_path_cm2_V_s": 0.982}, "HSE06": {"sign": "as of holes", "Hall_density_1e22_per_cm3": 4.68, "Hall_density_per_atom": 1.51, "Hall_mobility_for_each_nm_of_path_cm2_V_s": 1.02}, "r²SCAN with spin–orbit coupling": {"sign": "as of holes", "Hall_density_1e22_per_cm3": 2.1, "Hall_density_per_atom": 0.678, "Hall_mobility_for_each_nm_of_path_cm2_V_s": 1.83}}, "by_band_in_r²SCAN_for_equal_paths": {"about": "The bands near the Fermi level, upwards in energy, but for those with next to no part. Two that a screw axis sticks together on a face of the zone count as one.", "bands": [{"percent_of_the_conductivity": 1.4, "part_of_the_mean_Hall_coefficient_1e-10_m3_C": 0.243}, {"percent_of_the_conductivity": 20.9, "part_of_the_mean_Hall_coefficient_1e-10_m3_C": 1.26}, {"percent_of_the_conductivity": 56.1, "part_of_the_mean_Hall_coefficient_1e-10_m3_C": 2.45}, {"percent_of_the_conductivity": 21.6, "part_of_the_mean_Hall_coefficient_1e-10_m3_C": -2.71}]}, "magnetoresistance": {"about": "The rise of the resistivity in a field, in % and to no finer than 0.001, for equal paths. It depends only on the field times the path. A mean is over fields and currents along x, y and z. These values have no lab check.", "transverse_mean": {"r²SCAN": {"100 T nm": 1.6, "1000 T nm": 41.0}, "PBEsol": {"100 T nm": 1.6, "1000 T nm": 40.0}, "LAK": {"100 T nm": 1.7, "1000 T nm": 41.0}, "HSE06": {"100 T nm": 1.6, "1000 T nm": 40.0}, "r²SCAN with spin–orbit coupling": {"100 T nm": 1.6, "1000 T nm": 33.0}}, "longitudinal_mean": {"r²SCAN": {"100 T nm": 0.73, "1000 T nm": 12.0}, "PBEsol": {"100 T nm": 0.66, "1000 T nm": 11.0}, "LAK": {"100 T nm": 0.73, "1000 T nm": 12.0}, "HSE06": {"100 T nm": 0.7, "1000 T nm": 12.0}, "r²SCAN with spin–orbit coupling": {"100 T nm": 0.71, "1000 T nm": 12.0}}}, "Fermi_surface": {"r²SCAN": {"rho_lambda_1e-16_ohm_m2": 13.0, "mean_speed_1e5_m_s": 11.4, "ballistic_conductance_1e15_S_m2": {"(001)": 0.573, "(110)": 0.566, "(111)": 0.581}}, "PBEsol": {"rho_lambda_1e-16_ohm_m2": 13.1, "mean_speed_1e5_m_s": 10.8, "ballistic_conductance_1e15_S_m2": {"(001)": 0.566, "(110)": 0.562, "(111)": 0.576}}, "LAK": {"rho_lambda_1e-16_ohm_m2": 13.0, "mean_speed_1e5_m_s": 11.5, "ballistic_conductance_1e15_S_m2": {"(001)": 0.574, "(110)": 0.567, "(111)": 0.582}}, "HSE06": {"rho_lambda_1e-16_ohm_m2": 13.1, "mean_speed_1e5_m_s": 12.3, "ballistic_conductance_1e15_S_m2": {"(001)": 0.568, "(110)": 0.563, "(111)": 0.578}}, "r²SCAN with spin–orbit coupling": {"rho_lambda_1e-16_ohm_m2": 16.2, "mean_speed_1e5_m_s": 8.76, "ballistic_conductance_1e15_S_m2": {"(001)": 0.455, "(110)": 0.457, "(111)": 0.468}}}, "at_0_K": {"Hall_coefficient_1e-10_m3_C": {"r²SCAN": {"equal_mean_free_paths": 1.24, "equal_relaxation_times": 1.03}}, "largest_change_of_a_component_with_finer_meshes_and_sheets_in_r²SCAN": {"equal_mean_free_paths": {"1e-10_m3_C": 0.002, "percent_of_the_largest_component": 0.2}, "equal_relaxation_times": {"1e-10_m3_C": 0.004, "percent_of_the_largest_component": 0.4}}}, "copper_calculated_likewise": {"Hall_coefficient_at_295_K_1e-10_m3_C": {"with_the_phonons'_scattering": {"r²SCAN": -0.399, "PBEsol": -0.389, "RPBE": -0.477}, "equal_mean_free_paths": {"r²SCAN": -0.357, "PBEsol": -0.358, "LAK": -0.35, "HSE06": -0.375}, "equal_relaxation_times": {"r²SCAN": -0.452, "PBEsol": -0.453, "LAK": -0.444, "HSE06": -0.472}}, "transverse_magnetoresistance_at_100_T_nm_percent": {"r²SCAN": 0.027, "PBEsol": 0.027, "LAK": 0.027, "HSE06": 0.028}}, "structure_in_r²SCAN": {"conventional_cell": {"lengths_A": [5.0532, 5.0532, 5.0532], "angles_deg": [90.0, 90.0, 90.0]}, "primitive_vectors_A": [[5.0532, 0.0, 0.0], [0.0, 5.0532, 0.0], [0.0, 0.0, 5.0532]], "fractional_sites": [["Sr", 0.0, 0.0, 0.0], ["Bi", 0.0, 0.5, 0.5], ["Bi", 0.5, 0.0, 0.5], ["Bi", 0.5, 0.5, 0.0]]}, "notes_on_the_results": {"doubts": ["In r²SCAN its bands' parts of the mean Hall coefficient for equal paths nearly cancel, so unequal scattering could change even its sign."]}, "run_times": ["r²SCAN relaxation of the crystal, with a search for lower electronic states, in our DFT code (4 atoms): 23 s on 32 vCPUs (AMD EPYC).", "r²SCAN Fermi sheets at 295 K, with their orbits in a magnetic field, in our DFT code (4 atoms): 137 s on 16 vCPUs (AMD EPYC 9R45).", "r²SCAN Fermi sheets at 0 K, with their orbits in a magnetic field, in our DFT code, 2 runs (4 atoms): 11 to 29 s each on 16 vCPUs (AMD EPYC, Intel Xeon).", "PBEsol Fermi sheets at 295 K, with their orbits in a magnetic field, in our DFT code (4 atoms): 88 s on 16 vCPUs (Intel Xeon).", "LAK Fermi sheets at 295 K, with their orbits in a magnetic field, in our DFT code (4 atoms): 94 s on 16 vCPUs (Intel Xeon).", "HSE06 Fermi sheets at 295 K, with their orbits in a magnetic field, in our DFT code (4 atoms): 97 s on 16 vCPUs (AMD EPYC).", "r²SCAN with spin–orbit coupling Fermi sheets at 295 K, with their orbits in a magnetic field, in our DFT code (4 atoms): 92 s on 16 vCPUs (Intel Xeon).", "r²SCAN phonons and their Hall coefficient, in our DFT code (4 atoms): 344 s on 32 vCPUs (AMD EPYC).", "PBEsol relaxation of the crystal, with a search for lower electronic states, in our DFT code (4 atoms): 15 s on 32 vCPUs (Intel Xeon).", "PBEsol phonons and their Hall coefficient, in our DFT code (4 atoms): 138 s on 32 vCPUs (AMD EPYC).", "RPBE relaxation of the crystal, with a search for lower electronic states, in our DFT code (4 atoms): 34 s on 32 vCPUs (AMD EPYC).", "RPBE phonons and their Hall coefficient, in our DFT code (4 atoms): 218 s on 32 vCPUs (Intel Xeon)."]}